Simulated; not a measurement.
{"series": "Crystals in P4/mmm with 4 Cu, 1+2 S and 1 X in the primitive cell: Hall coefficients", "what_changes": "the element X, and at times its site or the structure's type", "about": "These values are gathered from the members' own records, and the series may have further members that aren't given here. A pair of members is compared in the methods that have both. The methods disagree on it if two put it in opposite orders, each by more than any stated margin, and it's otherwise too close to tell if one is within that margin. Signs are counted likewise. A percentage is null where the mean size is within the margin. Agreement between methods doesn't show that they're right.", "quantities": [{"quantity": "the mean weak-field Hall coefficient at 295 K, for equal mean free paths, in 1e-10 m³/C", "methods_and_checks": ["Plane-wave PAW DFT, on perfect crystals at zero pressure, some of which may really be disordered, or stable only at another pressure or temperature. The main method is r²SCAN. Every method takes the main one's 0 K lattice. The transport is semiclassical, and the scattering isn't calculated: all states are assumed to have equal paths. The mean is a third of the Hall tensor's trace, and is negative for electrons. Our Hall coefficients missed their lab check, which was fixed beforehand for equal paths. In 15 nonmagnetic compounds at room temperature, two of them silicides and none an aluminide, the main method's differed from the measured ones by a median 59%, with one sign wrong, and 5 of 14 elements' signs were wrong too. For equal times the compounds' differed by 57%, with no sign wrong. With the phonons' own scattering they differed by 39%, with no sign wrong, in the 14 that gave a value. Most of the measurements are of films or were read off figures, and three doubtful ones were left out. Other studies of three of our worst misses, which we looked for only afterwards, differ from those used by up to tenfold and lie nearer to ours, so these figures may overstate our errors up to twofold."], "members": [{"member": "KCu4S3 (P4/mmm)", "note": "In HSE06 the program warned of a possible lower state, with a gap or unpaired spins, though true metals can get that warning too. None was searched for. In r²SCAN its ρλ differs 5-fold between directions, so a polycrystal's Hall coefficient can lie far from this mean.", "r²SCAN": 10.1, "PBEsol": 10.4, "LAK": 9.87, "HSE06": 9.53}, {"member": "RbCu4S3 (P4/mmm)", "note": "In HSE06 the program warned of a possible lower state, with a gap or unpaired spins, though true metals can get that warning too. None was searched for. In r²SCAN its ρλ differs 5.3-fold between directions, so a polycrystal's Hall coefficient can lie far from this mean.", "r²SCAN": 9.77, "PBEsol": 10.2, "LAK": 9.66, "HSE06": 9.54, "r²SCAN with spin–orbit coupling": 10.0}, {"member": "CsCu4S3 (P4/mmm)", "note": "In HSE06 the program warned of a possible lower state, with a gap or unpaired spins, though true metals can get that warning too. None was searched for. In r²SCAN its ρλ differs 9.9-fold between directions, so a polycrystal's Hall coefficient can lie far from this mean. In HSE06 it conducts so poorly in some direction that the Hall components with the current or the Hall voltage along it, and so their mean, may be numerically unsure. In r²SCAN, LAK and r²SCAN with spin–orbit coupling the Hall tensor's terms change sharply with energy, which our row of energies may not resolve, so at 295 K it may be 10% off or more.", "r²SCAN": 5.44, "PBEsol": 5.82, "LAK": 5.46, "HSE06": 5.28, "r²SCAN with spin–orbit coupling": 5.64}, {"member": "TlCu4S3 (P4/mmm)", "note": "In HSE06 the program warned of a possible lower state, with a gap or unpaired spins, though true metals can get that warning too. None was searched for. In r²SCAN its ρλ differs 3.7-fold between directions, so a polycrystal's Hall coefficient can lie far from this mean.", "r²SCAN": 6.64, "PBEsol": 6.55, "LAK": 6.76, "HSE06": 6.29, "r²SCAN with spin–orbit coupling": 6.61}], "agreement": {"margin": 0.05, "all methods": {"on_each_member's_sign": {"agree": 4, "disagree": 0}, "on_each_pair's_order": {"agree": 5, "disagree": 0, "too_close_to_tell": 1}}, "PBEsol against r²SCAN": {"on_each_member's_sign": {"agree": 4, "disagree": 0}, "on_each_pair's_order": {"agree": 6, "disagree": 0}, "mean_difference": 0.255, "mean_absolute_difference_as_percent_of_the_mean_size": 3.8, "mean_absolute_difference_in_changes_between_members_as_percent_of_their_mean_size": 9.6}, "LAK against r²SCAN": {"on_each_member's_sign": {"agree": 4, "disagree": 0}, "on_each_pair's_order": {"agree": 6, "disagree": 0}, "mean_difference": -0.05, "mean_absolute_difference_as_percent_of_the_mean_size": 1.5, "mean_absolute_difference_in_changes_between_members_as_percent_of_their_mean_size": 6.9}, "HSE06 against r²SCAN": {"on_each_member's_sign": {"agree": 4, "disagree": 0}, "on_each_pair's_order": {"agree": 5, "disagree": 0, "too_close_to_tell": 1}, "mean_difference": -0.328, "mean_absolute_difference_as_percent_of_the_mean_size": 4.1, "mean_absolute_difference_in_changes_between_members_as_percent_of_their_mean_size": 7.9}, "r²SCAN with spin–orbit coupling against r²SCAN": {"on_each_member's_sign": {"agree": 3, "disagree": 0}, "on_each_pair's_order": {"agree": 3, "disagree": 0}, "mean_difference": 0.133, "mean_absolute_difference_as_percent_of_the_mean_size": 2.1, "mean_absolute_difference_in_changes_between_members_as_percent_of_their_mean_size": 6.0}}}, {"quantity": "the mean weak-field Hall coefficient at 295 K, for equal relaxation times, in 1e-10 m³/C", "methods_and_checks": ["Plane-wave PAW DFT, on perfect crystals at zero pressure, some of which may really be disordered, or stable only at another pressure or temperature. The main method is r²SCAN. Every method takes the main one's 0 K lattice. The transport is semiclassical, and the scattering isn't calculated: all states are assumed to have equal times. The mean is a third of the Hall tensor's trace, and is negative for electrons. Our Hall coefficients missed their lab check, which was fixed beforehand for equal paths. In 15 nonmagnetic compounds at room temperature, two of them silicides and none an aluminide, the main method's differed from the measured ones by a median 59%, with one sign wrong, and 5 of 14 elements' signs were wrong too. For equal times the compounds' differed by 57%, with no sign wrong. With the phonons' own scattering they differed by 39%, with no sign wrong, in the 14 that gave a value. Most of the measurements are of films or were read off figures, and three doubtful ones were left out. Other studies of three of our worst misses, which we looked for only afterwards, differ from those used by up to tenfold and lie nearer to ours, so these figures may overstate our errors up to twofold."], "members": [{"member": "KCu4S3 (P4/mmm)", "note": "In HSE06 the program warned of a possible lower state, with a gap or unpaired spins, though true metals can get that warning too. None was searched for. In r²SCAN its ρλ differs 5-fold between directions, so a polycrystal's Hall coefficient can lie far from this mean.", "r²SCAN": 7.67, "PBEsol": 7.74, "LAK": 7.75, "HSE06": 7.96}, {"member": "RbCu4S3 (P4/mmm)", "note": "In HSE06 the program warned of a possible lower state, with a gap or unpaired spins, though true metals can get that warning too. None was searched for. In r²SCAN its ρλ differs 5.3-fold between directions, so a polycrystal's Hall coefficient can lie far from this mean.", "r²SCAN": 6.4, "PBEsol": 6.47, "LAK": 6.68, "HSE06": 6.46, "r²SCAN with spin–orbit coupling": 6.75}, {"member": "CsCu4S3 (P4/mmm)", "note": "In HSE06 the program warned of a possible lower state, with a gap or unpaired spins, though true metals can get that warning too. None was searched for. In r²SCAN its ρλ differs 9.9-fold between directions, so a polycrystal's Hall coefficient can lie far from this mean. In HSE06 it conducts so poorly in some direction that the Hall components with the current or the Hall voltage along it, and so their mean, may be numerically unsure. In r²SCAN, LAK and r²SCAN with spin–orbit coupling the Hall tensor's terms change sharply with energy, which our row of energies may not resolve, so at 295 K it may be 10% off or more.", "r²SCAN": 5.37, "PBEsol": 4.63, "LAK": 5.72, "HSE06": 2.78, "r²SCAN with spin–orbit coupling": 5.08}, {"member": "TlCu4S3 (P4/mmm)", "note": "In HSE06 the program warned of a possible lower state, with a gap or unpaired spins, though true metals can get that warning too. None was searched for. In r²SCAN its ρλ differs 3.7-fold between directions, so a polycrystal's Hall coefficient can lie far from this mean.", "r²SCAN": 2.81, "PBEsol": 2.22, "LAK": 3.32, "HSE06": 3.0, "r²SCAN with spin–orbit coupling": 3.16}], "agreement": {"margin": 0.05, "all methods": {"on_each_member's_sign": {"agree": 4, "disagree": 0}, "on_each_pair's_order": {"agree": 5, "disagree": 1}}, "PBEsol against r²SCAN": {"on_each_member's_sign": {"agree": 4, "disagree": 0}, "on_each_pair's_order": {"agree": 6, "disagree": 0}, "mean_difference": -0.298, "mean_absolute_difference_as_percent_of_the_mean_size": 6.6, "mean_absolute_difference_in_changes_between_members_as_percent_of_their_mean_size": 19.8}, "LAK against r²SCAN": {"on_each_member's_sign": {"agree": 4, "disagree": 0}, "on_each_pair's_order": {"agree": 6, "disagree": 0}, "mean_difference": 0.305, "mean_absolute_difference_as_percent_of_the_mean_size": 5.5, "mean_absolute_difference_in_changes_between_members_as_percent_of_their_mean_size": 8.7}, "HSE06 against r²SCAN": {"on_each_member's_sign": {"agree": 4, "disagree": 0}, "on_each_pair's_order": {"agree": 5, "disagree": 1}, "mean_difference": -0.513, "mean_absolute_difference_as_percent_of_the_mean_size": 14.1, "mean_absolute_difference_in_changes_between_members_as_percent_of_their_mean_size": 56.2}, "r²SCAN with spin–orbit coupling against r²SCAN": {"on_each_member's_sign": {"agree": 3, "disagree": 0}, "on_each_pair's_order": {"agree": 3, "disagree": 0}, "mean_difference": 0.137, "mean_absolute_difference_as_percent_of_the_mean_size": 6.8, "mean_absolute_difference_in_changes_between_members_as_percent_of_their_mean_size": 17.8}}}, {"quantity": "the transverse magnetoresistance at 295 K, in 10 T and for a path of 10 nm, in %", "methods_and_checks": ["Plane-wave PAW DFT, on perfect crystals at zero pressure, some of which may really be disordered, or stable only at another pressure or temperature. The main method is r²SCAN. Every method takes the main one's 0 K lattice. The transport is semiclassical, and the scattering isn't calculated: all states are assumed to have equal paths. It's a mean over three axes at right angles, and has no lab check."], "members": [{"member": "KCu4S3 (P4/mmm)", "note": "In HSE06 the program warned of a possible lower state, with a gap or unpaired spins, though true metals can get that warning too. None was searched for.", "r²SCAN": 0.74, "PBEsol": 0.81, "LAK": 0.71, "HSE06": 0.55}, {"member": "RbCu4S3 (P4/mmm)", "note": "In HSE06 the program warned of a possible lower state, with a gap or unpaired spins, though true metals can get that warning too. None was searched for.", "r²SCAN": 0.69, "PBEsol": 0.77, "LAK": 0.65, "HSE06": 0.58, "r²SCAN with spin–orbit coupling": 0.6}, {"member": "CsCu4S3 (P4/mmm)", "note": "In HSE06 the program warned of a possible lower state, with a gap or unpaired spins, though true metals can get that warning too. None was searched for.", "r²SCAN": 1.4, "PBEsol": 1.4, "LAK": 1.4, "HSE06": 1.1, "r²SCAN with spin–orbit coupling": 1.1}, {"member": "TlCu4S3 (P4/mmm)", "note": "In HSE06 the program warned of a possible lower state, with a gap or unpaired spins, though true metals can get that warning too. None was searched for.", "r²SCAN": 1.6, "PBEsol": 1.7, "LAK": 1.6, "HSE06": 1.4, "r²SCAN with spin–orbit coupling": 1.3}], "agreement": {"margin": 0.01, "all methods": {"on_each_member's_sign": {"agree": 4, "disagree": 0}, "on_each_pair's_order": {"agree": 5, "disagree": 1}}, "PBEsol against r²SCAN": {"on_each_member's_sign": {"agree": 4, "disagree": 0}, "on_each_pair's_order": {"agree": 6, "disagree": 0}, "mean_difference": 0.0625, "mean_absolute_difference_as_percent_of_the_mean_size": 5.6, "mean_absolute_difference_in_changes_between_members_as_percent_of_their_mean_size": 9.1}, "LAK against r²SCAN": {"on_each_member's_sign": {"agree": 4, "disagree": 0}, "on_each_pair's_order": {"agree": 6, "disagree": 0}, "mean_difference": -0.0175, "mean_absolute_difference_as_percent_of_the_mean_size": 1.6, "mean_absolute_difference_in_changes_between_members_as_percent_of_their_mean_size": 4.4}, "HSE06 against r²SCAN": {"on_each_member's_sign": {"agree": 4, "disagree": 0}, "on_each_pair's_order": {"agree": 5, "disagree": 1}, "mean_difference": -0.2, "mean_absolute_difference_as_percent_of_the_mean_size": 18.1, "mean_absolute_difference_in_changes_between_members_as_percent_of_their_mean_size": 17.1}, "r²SCAN with spin–orbit coupling against r²SCAN": {"on_each_member's_sign": {"agree": 3, "disagree": 0}, "on_each_pair's_order": {"agree": 3, "disagree": 0}, "mean_difference": -0.23, "mean_absolute_difference_as_percent_of_the_mean_size": 18.7, "mean_absolute_difference_in_changes_between_members_as_percent_of_their_mean_size": 23.1}}}]}